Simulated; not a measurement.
{"formula": "CdMnPa2O8", "space_group": "C2", "property": "orbital make-up of the electronic states", "method": {"name": "r²SCAN, with Löwdin's projections of the states", "program": "our DFT code", "known_error": "In our tests on 61 crystals, our DFT code and VASP agreed within 0.05 eV on a centre and 1 point on a share nine times in ten, but another choice of orbitals often changes a share by 10 to 60% of itself, and typically moves a centre by 0.1 eV, or by 0.3 for an early metal's d and 0.7 for a metal's p."}, "notes": ["Our DFT code projects the states on free atoms' orbitals, made orthogonal by Löwdin's method, and our own script averages over energy, so counts and shares are approximate.", "A shell's centre is the mean energy of the middle 80% of its filled states, over all its element's atoms, and its marks are the means around their 10% and 90% points. Its count includes its share of the bonds, so a formally empty shell has one too.", "What a shell has below the lowest energy that is counted, as in the 2s bands of N, O and F, is left out, so its count can be short.", "In our tests against measurement (in arXiv:1505.05245 and arXiv:2007.11150), r²SCAN put the d states of Zn and Cd 1.6 to 3.2 eV too high.", "Energies are from the valence-band top, and states are counted down to −12 eV, or −17 for Cd 4d. A shell may have gaps between its marks, so its centre is a mean and needn't be a level. Weight in a distant band can pull a mark far out, and the centre too.", "In reality the 5f states of Pa are much changed by spin–orbit coupling and by correlation, which are left out, so their figures are only a rough guide.", "The shares of the highest filled and the lowest empty state are means over any states that are degenerate with them. Those within 0.3 eV can differ, since a flatter band nearby can outweigh that state.", "The rest of the states lies in shells that aren't named, such as most elements' outer s, or in no orbital, as between the atoms. Most metals' empty p shells aren't projected on, so their neighbours' counts and shares take in part of that weight.", "The d shell of Pa is wide enough to take in part of the neighbours' states, so its weight in the filled states can be too high.", "The remaining notes are on the crystal's structure and ground state.", "Few compounds of Pa have been made, so a missing competing phase is likelier than usual.", "r²SCAN can choose the wrong magnetic order, or give one to a crystal that really has none."], "caution": "The crystal's structure or ground state is in some doubt; see the notes after the results.", "values": {"filled_shells": {"Cd 4d": {"electrons_per_atom": 9.9, "centre_eV": -6.49, "lower_mark_eV": -6.8, "upper_mark_eV": -4.1}, "Mn 3d": {"electrons_per_atom": 4.8, "centre_eV": -3.01, "lower_mark_eV": -4.7, "upper_mark_eV": -0.4}, "Pa 6d": {"electrons_per_atom": 1.5, "centre_eV": -3.65, "lower_mark_eV": -5.4, "upper_mark_eV": -1.5}, "Pa 5f": {"electrons_per_atom": 1.4, "centre_eV": -2.14, "lower_mark_eV": -4.1, "upper_mark_eV": -0.6}, "O 2p": {"electrons_per_atom": 4.7, "centre_eV": -2.46, "lower_mark_eV": -4.7, "upper_mark_eV": -0.6}}, "shares_within_0.3_eV_of_the_valence_band_top_percent": {"O 2p": 66, "Mn 3d": 23, "Pa 5f": 6, "Pa 6d": 1, "Cd 4d": 1, "the rest": 3}, "shares_within_0.3_eV_of_the_conduction_band_bottom_percent": {"Mn 3d": 45, "O 2p": 27, "Pa 5f": 19, "Pa 6d": 4, "the rest": 6}, "shares_of_the_highest_filled_state_percent": {"O 2p": 65, "Mn 3d": 25, "Pa 5f": 4, "Pa 6d": 2, "Cd 4d": 1, "the rest": 3}, "shares_of_the_lowest_empty_state_percent": {"Mn 3d": 47, "O 2p": 23, "Pa 5f": 18, "Pa 6d": 7, "the rest": 6}}, "structure": {"cell": {"a": 6.894, "b": 10.922, "c": 5.23, "beta": 131.01}, "sites": [["Cd", "2a", 0, 0, 0], ["Mn", "2b", 0, 0.6982, 0.5], ["Pa", "2a", 0, 0.4874, 0], ["Pa", "2b", 0, 0.2407, 0.5], ["O", "4c", 0.1857, 0.3913, 0.8663], ["O", "4c", 0.2151, 0.6518, 0.9695], ["O", "4c", 0.2195, 0.8141, 0.555], ["O", "4c", 0.2483, 0.5866, 0.4919]], "relaxed_in": "r²SCAN", "starting_structure": "a calculated one from the Alexandria database"}, "ground_state": {"method": "r²SCAN", "program": "our DFT code", "energy_above_hull_meV_per_atom": 106, "magnetic_order": "antiferromagnetic"}, "notes_on_the_results": {"notes": ["The remaining notes are on the crystal's structure and ground state.", "The crystal's relaxation began in space group I-4 with 12 atoms in the primitive cell, and didn't keep that symmetry.", "Without a U, the gap in r²SCAN of a compound with moments on an open d shell can be several times too narrow."]}, "run_times": {"this_property": ["Our DFT code, r²SCAN single point with density of states (24 atoms, 100 k-points, 700-point k-mesh for the density of states, spin-polarised): 91 s on 16 vCPUs (AMD EPYC)."]}}